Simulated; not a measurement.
{"formula": "AgZrSi2O7", "space_group": "C2", "property": "surface energy and band edges", "of": {"face": "(0 1 0)", "terminations": ["Zr, with 2 O at 0.32 Å beneath it as cut", "Ag, with 2 O at 0.38 Å beneath it as cut"]}, "method": {"name": "r²SCAN on a slab", "program": "dft"}, "notes": ["The cut breaks 6.3 Ag–O (2.21 Å) and 6.3 Zr–O (2.01 Å) bonds per nm², for the two new faces together.", "The slab's two sides differ, so its energy and stress are their means, and any pair of numbers is in the order of the terminations.", "The slab is bare and stoichiometric. A learned potential (PET-OMat) chose its cut.", "The remaining notes are on the crystal's structure and ground state.", "r²SCAN can choose the wrong magnetic order, or give one to a crystal that really has none."], "caution": "Some of these results are doubtful; see the notes after them.", "structure": {"cell": {"a": 6.837, "b": 8.579, "c": 4.77, "beta": 103.77}, "sites": [["Ag", "2a", 0, 0, 0], ["Zr", "2a", 0, 0.6168, 0], ["Si", "4c", 0.2041, 0.2903, 0.4141], ["O", "2b", 0, 0.2321, 0.5], ["O", "4c", 0.1214, 0.8015, 0.2866], ["O", "4c", 0.1718, 0.4559, 0.251], ["O", "4c", 0.2463, 0.6535, 0.7999]], "relaxed_in": "r²SCAN", "starting_structure": "a calculated one from the Open Quantum Materials Database", "slab": {"atoms": 66, "thickness_A": 25.7, "surface_cell": {"a": 4.77, "b": 6.84, "gamma": 103.8}}}, "values": {"mean_surface_energy_J_per_m2": null, "ionisation_energy_eV": null, "electron_affinity_eV": null}, "ground_state": {"method": "r²SCAN", "program": "dft", "energy_above_hull_meV_per_atom": 72, "magnetic_order": "antiferromagnetic"}, "notes_on_the_results": {"notes": ["As cut, the slab has an electric field inside, from a polar cut or from charge that passes between its sides, and it wasn't relaxed. Another termination of this face needn't have one. Such a field tilts a slab's levels, and makes its energy depend on its thickness. So its figures are unreliable, and none is given as a value.", "The remaining notes are on the crystal's structure and ground state.", "Without a U, the gap in r²SCAN of a compound with moments on an open d shell can be several times too narrow."], "on_the_method": {"known_error": "None applies, since it gives no value."}}, "run_times": {"this_property": ["The learned potential PET-OMat, first guess at the structure, which DFT may not use (22 atoms): 11 s on 4 vCPUs (Intel Xeon).", "The learned potential PET-OMat, screening and relaxations of candidate slabs, 6 runs: from 99 s (at most 96 atoms, 1 face) to 14 min (at most 96 atoms, 10 faces) on 16 vCPUs, summing to 35 min.", "r²SCAN single point, 29 runs (spin-polarised): from 12 s (22 atoms, 120 k-points) to 32 min (132 atoms, 42 k-points, cell with vacuum) on 16 vCPUs, summing to 4.1 h.", "r²SCAN single point, 2 runs (132 atoms, 42 k-points, spin-polarised, cell with vacuum): 14 to 17 min each on 32 vCPUs (Intel Xeon).", "r²SCAN relaxation in a fixed cell, 18 runs (spin-polarised, cell with vacuum): from 2.2 min (88 atoms, 9 k-points, 6 steps) to 55 min (132 atoms, 20 k-points, 8 steps) on 16 vCPUs, summing to 3.2 h.", "r²SCAN single point with band energies, 2 runs (132 atoms, 42 k-points, bands at 17 k-points, spin-polarised, cell with vacuum): 18 to 19 min each on 32 vCPUs (Intel Xeon).", "r²SCAN single point with band energies, 2 runs (spin-polarised): 19 s (22 atoms, 72 k-points, bands at 1 k-point) and 17 min (132 atoms, 36 k-points, bands at 14 k-points, cell with vacuum) on 16 vCPUs.", "r²SCAN single point with band energies (22 atoms, 24 k-points, bands at 1 k-point, spin-polarised): 25 s on 4 vCPUs (Intel Xeon).", "HSE06 single point with band energies (22 atoms, 24 k-points, bands at 6 k-points, spin-polarised): 33 s on 16 vCPUs (AMD EPYC).", "Together these used 167 vCPU-hours.", "These runs were for 7 cuts of its faces together."]}}